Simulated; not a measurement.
{"formula": "Sr2YNpS6", "space_group": "P2_1/c", "property": "relaxed structure and formation energy", "method": {"name": "r²SCAN+rVV10", "program": "dft", "known_error": "On compounds of Pa to Cm in our tests, with or without rVV10, it missed over 50 measured formation enthalpies by 0.07 to 0.08 eV per atom and 147 volumes by 2.2% on average."}, "notes": ["A learned potential took the relaxation's first steps, and DFT finished it. No distortion of lower symmetry was looked for, except any that an order of spins or orbitals brings, so the crystal may be unstable against one.", "The values with spin–orbit coupling rest on a further run, with no atom moved and the spins started along c. All the others leave it out. With Pa to Cm we haven't tested the coupling's effect on the formation energy against measurement, and it can differ much between functionals and between programs.", "The hull is built from a list of measured and predicted phases of these elements, in the same method. Most of those were relaxed by a learned potential and then loosely by DFT, which in a few left the potential's cell as it was.", "In our tests the cohesive energies of 22 transition metals missed by 0.4 eV per atom on average, and a compound carries its elements' errors in proportion.", "In our tests the cohesive energies of Th to Cm missed by up to 1 eV per atom.", "A label such as S1 counts that element's sites, in the structure's order.", "Our list of phases has no other structure of this formula, so none was compared.", "A partly filled 5f shell has several states in r²SCAN, and a calculation can end in one that is up to 0.1 eV per atom above the lowest, with another gap and another ranking of the magnetic orders.", "The moments on neptunium are the spins alone, without the orbital moment, which opposes the spin and is usually as large or larger. The real moments on neptunium, and their order, may be quite different, or they may vanish.", "Neptunium has no stable isotope, so this crystal is radioactive.", "r²SCAN+rVV10 can choose the wrong magnetic order, or give one to a crystal that really has none."], "values": {"formation_energy_eV_per_atom": -2.103, "energy_above_hull_meV_per_atom": 80, "cohesive_energy_eV_per_atom": 5.26, "band_gap_eV": 0.75, "gap_is_direct": false, "least_direct_gap_eV": 0.79, "density_g_per_cm3": 4.52, "volume_Å3_per_atom": 25.49, "magnetic_order": "antiferromagnetic", "kind_of_order_is_decided_in_this_method": true, "net_moment_μB_per_formula_unit": 0.0, "formation_energy_with_spin_orbit_eV_per_atom": -2.114, "band_gap_with_spin_orbit_eV": 0.76, "dimensions_of_bonding": 3, "is_polar": false, "nearest_neighbours_Å": {"Np–S": 2.59, "Y–S": 2.69, "Sr–S": 2.96}, "neighbours": {"Sr": "8 S at 2.96 to 3.55 Å [1 more S at 4.16 Å]", "Y": "6 S (2 at 2.69, 2 at 2.70 and 2 at 2.73 Å) [YS₆ octahedron]", "Np": "6 S (4 at 2.59 and 2 at 2.62 Å) [NpS₆ octahedron]", "S1": "1 Np at 2.59 Å, 1 Y at 2.73 Å and 3 Sr (1 at 3.00, 1 at 3.20 and 1 at 3.55 Å)", "S2": "1 Np at 2.62 Å, 1 Y at 2.70 Å and 3 Sr (1 at 3.01, 1 at 3.20 and 1 at 3.52 Å)", "S3": "1 Np at 2.59 Å, 1 Y at 2.69 Å and 2 Sr at 2.96 and 2.99 Å"}, "shortest_distances_of_other_pairs_Å": {"Sr–Np": 3.97, "Sr–Y": 3.99}, "lowest_mixture_of_other_formulas": [{"formula": "SrNp2S5", "space_group": "P2_1/c", "share_of_atoms": 0.4, "formation_energy_eV_per_atom": -2.039, "structure_is_by_analogy": true}, {"formula": "SrY2S4", "space_group": "Pnma", "share_of_atoms": 0.35, "formation_energy_eV_per_atom": -2.484, "structure_is_from": "the Materials Project"}, {"formula": "SrS", "space_group": "Fm-3m", "share_of_atoms": 0.2, "formation_energy_eV_per_atom": -2.489, "structure_is_from": "the Materials Project"}, {"formula": "S", "share_of_atoms": 0.05}], "energy_above_that_mixture_meV_per_atom": 80}, "structure": {"cell": {"a": 6.897, "b": 7.381, "c": 12.183, "beta": 124.72}, "sites": [["Sr", "4e", 0.2238, 0.0816, 0.7511], ["Y", "2a", 0, 0, 0], ["Np", "2d", 0.5, 0, 0.5], ["S", "4e", 0.1353, 0.188, 0.4415], ["S", "4e", 0.2565, 0.6992, 0.4405], ["S", "4e", 0.3722, 0.0359, 0.2557]], "relaxed_in": "r²SCAN+rVV10", "before_relaxation": {"source": "a calculated one from the Alexandria database", "space_group": "P2_1/c", "cell": {"a": 6.944, "b": 7.42, "c": 12.258, "beta": 124.45}, "sites": [["Sr", "4e", 0.2225, 0.0797, 0.7492], ["Y", "2a", 0, 0, 0], ["Np", "2d", 0.5, 0, 0.5], ["S", "4e", 0.14, 0.1902, 0.4425], ["S", "4e", 0.2553, 0.7016, 0.4398], ["S", "4e", 0.3683, 0.035, 0.2558]]}}, "notes_on_the_results": {"notes": ["Through its 8 S, Sr shares faces with 1 Y and 1 Np, edges with 4 Sr, 2 Y and 2 Np, and corners with 6 Sr, 1 Y and 1 Np. Through its 6 S, Y shares faces with 2 Sr, edges with 4 Sr, and corners with 2 Sr and 6 Np. Through its 6 S, Np shares faces with 2 Sr, edges with 4 Sr, and corners with 2 Sr and 6 Y.", "The formation energy is relative to fcc Sr (ferromagnetic in r²SCAN+rVV10, unlike the real metal; the moments lower that metal by about 8 meV per Sr atom), hcp Y (ferromagnetic in r²SCAN+rVV10, unlike the real metal; the moments lower that metal by about 40 meV per Y atom), α-Np and orthorhombic S₈.", "Its gap is called direct or indirect in the zone of the magnetic cell, which is twice as large as the crystal's primitive cell and folds its bands. r²SCAN puts the filled 5f levels of neptunium too high and the empty ones too low, so the real gap may be much wider than r²SCAN's."]}, "run_times": {"relaxation_and_ground_state": ["The learned potential PET-OMat, first guess at the structure, which DFT may not use (20 atoms): 6 s on 4 vCPUs (Intel Xeon).", "r²SCAN+rVV10 single point, 17 runs: from 7 s (20 atoms, 36 k-points, light settings) to 3.8 min (40 atoms, 45 k-points, spin-polarised) on 16 vCPUs, summing to 35 min.", "r²SCAN+rVV10 relaxation (20 atoms, 36 k-points, spin-polarised, 6 steps): 5.3 min on 16 vCPUs (Intel Xeon).", "r²SCAN+rVV10 single point with band energies, 3 runs (40 atoms, spin-polarised): from 5.0 min (45 k-points, bands at 35 k-points) to 10 min (45 k-points, bands at 63 k-points) on 16 vCPUs, summing to 21 min.", "r²SCAN+rVV10+SOC single point with band energies (40 atoms, 12 k-points, bands at 12 k-points): 49 min on 32 vCPUs (Intel Xeon).", "Together these used 43 vCPU-hours."]}}